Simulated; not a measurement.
{"film": "amorphous In–Zn oxide (In:Zn = 5:1)", "defect": "one added H", "series": "Added H atoms in amorphous In–Zn oxide (In:Zn = 5:1), from site to site", "method": "Plane-wave PAW DFT in our DFT code, at the one k-point (¼, ¼, ¼) and at the film's own fixed lattice. r²SCAN found the structures, with the middle of a smooth cutoff at 330 eV in the searches and then at 540 eV. HSE06, DD-PBE0 and HISS are single points at those structures, at 510 eV. DD-PBE0 has 1/ε∞ = 0.244 of exact exchange, by the film's calculated ε∞, and HISS is a double range-separated hybrid. An even number of electrons was relaxed without spin, and then tested for a lower magnetic state in r²SCAN, but in the hybrids only at saddles with a narrow gap. \"HSE06, relaxed\" is no single point, but has each structure converged again in HSE06. At each charge DFT relaxed starting structures about the site, and for a full shell that stayed there a learned potential proposed more. The lowest form at the site was taken, which needn't be the lowest in the cell. Where hops were searched, it then settled, step by step, into any lower minimum that it reaches with its electrons kept, either over less than 0.2 eV or, if that minimum is no hop away, by a way no higher than its lowest hop. Values are for the settled form unless they say otherwise. H was searched throughout one sphere, of radius 3.5 Å about an O, so its forms lie at different places. At +1 it's a hydroxyl. At −1 it was searched as H⁻ on metal, and separately as a hydroxyl beside two electrons that metals trap within 4.2 Å of the H, and a level takes the lower of those in each method unless it says otherwise. That second search mostly began by drawing two metals together as the O between them made way. It had no learned potential, hops or settling, so how fast its form arises is unknown, and charge 0 wasn't started from it. A formation energy has the Fermi level at the conduction edge, counts O from ½O₂ and H from ½H₂ at rest, and has Kumagai and Oba's correction for a charge's images. A level (q/q′) is the Fermi level at which those charges tie. Levels are counted from the same method's conduction edge in the perfect cell, with its atoms at rest, so a negative one is in the gap and a positive one in the band. That edge is at Γ, from a 2×2×2 mesh. Electrons that spread over more than a quarter of the atoms are the band's, and give no value. Atoms' shares and charges, lengths and harmonic wavenumbers are r²SCAN's. A free energy adds the ideal gas and three modes for each atom that comes or goes, and no other change in the film's vibrations or edges. To see whether the glass itself had relaxed, each full shell's form was undone, with any missing O put back in the best of up to 25 holes. A form one hop away wasn't, and may include such a gain. It's the end of one of the lowest few hops, and others may end lower. In, Ga and Zn count as bonded to O within 2.65, 2.35 and 2.5 Å, and to H within 2.45, 2.2 and 2.25. A bond to O is broken or made if it passes that by 0.15 Å on both sides. Coordinates are in Å from the O, the vacant site, the H or the middle of two H.", "film's_making": "The film is modelled by 7 cubic, periodic and stoichiometric cells of 174 atoms, with no surface and no hydrogen of their own. A learned potential cooled each from a melt, at 30 K/ps from 1,900 to 700 K, at no pressure. Most compositions were cooled more slowly, but those like this one then tend to crystallise. 1 more of this film's cells was dropped for beginning to crystallise. r²SCAN relaxed the cells to zero pressure, though a cube keeps a shear stress of about 1 GPa, and aged them: it put a vacancy (neutral, and +2) or a proton at each O, or a hydride beside each metal atom, relaxed, undid that and relaxed again, and kept any form that was over 0.04 eV lower with no O–O or metal–metal bond. A wider search can still find lower ones. A sputtered or ALD film isn't made so, and its structure may differ.", "known_errors": "At 34 sites r²SCAN's search was repeated with twice the effort and another seed. Of their 60 forms, 49 kept their energy within 0.05 eV. Seven came out lower, by up to 0.4 eV (about 30% of r²SCAN's gap), and four higher, by up to 0.75. Forms in five compositions were relaxed again in cells eight times as large, in r²SCAN at the lower cutoff and with no new search. Some bare vacancies then gave their electrons to the band, and fell by 0.4 to 1.5 eV (30% of r²SCAN's gap or more), so the small cell can hold forms that a film wouldn't. They were all three neutral ones whose filled level lay within 0.3 eV of the conduction edge, three of 13 from there to 0.7, and seven of nine at +1 within 0.6, but none of 13 deeper forms. With electrons kept at the defect, 39 levels moved by 0.05 eV (root mean square; 4% of that gap), and 81 formation energies by 0.06, but 20 others, in which more than five atoms move over 0.5 Å, by 0.18 (15%). At the same structures, 16 r²SCAN levels differed in VASP by 0.04 eV, and 40 formation energies by 0.07 (root mean squares; 3 and 5% of the gap). From each method's conduction edge, 29 levels lay on average 0.57 eV higher in r²SCAN than in the RPA with G₀W₀'s edge, and 0.40 higher in HSE06 (19 and 14% of G₀W₀'s gap). DD-PBE0's and HISS's differed from the RPA's by 2 and 5% of it (root mean squares), though their gaps are 17% wider. Those tests were made before the hydroxyl was searched at −1. With about twice the starts its energy stayed within 0.05 eV at 17 of 24 sites, fell at six, by up to 0.3 eV (about 25% of r²SCAN's gap), and rose at one, by 0.4. A site then also starts from the whole cell's other minima, which lowered about one in eight, by a median of 0.3 eV and up to 1.2. Others may be missed by as much. In cells eight times as large, 20 forms with two electrons trapped beside one H were relaxed again too. Five of the nine whose filled level lay over r²SCAN's conduction edge or within 0.3 eV of it gave them to the band, but none of 11 deeper ones. With their electrons kept, their levels moved by 0.05 eV (root mean square; 3% of r²SCAN's gap). With the hydroxyl, 13 r²SCAN levels differed in VASP by 0.02 eV (2% of the gap), and 11 lay on average 0.57 eV over the RPA's, HSE06's 0.36 over, DD-PBE0's 0.04 under and HISS's 0.06 over (19, 12, 1 and 2% of G₀W₀'s gap). The correction for images puts its whole charge at the H, which by a model of two point charges lowers its level by about 0.02 eV.", "lab_check": "We found no measured thermodynamic level or formation energy of this defect in an amorphous film, so those and their trends with composition are unchecked. r²SCAN and HSE06 make H a shallow donor in crystalline ZnO, In₂O₃ and β-Ga₂O₃, as H or muonium is observed to be, while DD-PBE0 and HISS put its (+1/−1) level 0.3 eV under β-Ga₂O₃'s conduction edge. In dense amorphous InGaZnO₄ each method makes the lowest H⁺ stabler than the lowest H⁻ up to the conduction edge, in all eight cells, and in HSE06 no neutral atom was stable at any of 58 sites, as measured carriers and muons imply. A hydroxyl beside two trapped electrons, which was searched after that check, is stabler than the cell's lowest H⁺ at the edge in one of them in DD-PBE0 and HISS, and in none in r²SCAN or HSE06. With no bar set, H⁻'s filled level there (at the 50 or so sites where it stood out from the valence band) was on average 27% shallower in HSE06 than a measured state that grows with H but may be OH's, and 3 to 6% deeper in HISS and DD-PBE0. Five of hydrogen's harmonic wavenumbers in crystalline ZnO and In₂O₃ were 5.3% from measured ones in r²SCAN (root mean square, with the stretches' anharmonicity taken out), which just misses our bar of 5%. HSE06's gap of amorphous InGaZnO₄ is 21% under measured ones, and DD-PBE0's and HISS's are 8 to 9% over.", "cell": {"atoms": "In60 Zn12 O102", "side_Å": 13.25, "film's_density_g/cm³": 6.63}, "site": "cell 4, site 123, an O that was chosen at random, apart from its cell's others", "cell's_gap_eV": {"r²SCAN": 0.75, "HSE06": 1.75, "DD-PBE0": 2.38, "HISS": 2.64, "HSE06, relaxed": 1.83}, "calculated_static_permittivity_in_the_correction": 15.4, "charges": [{"charge": "+1", "starting_structures": "58, of which 12 went to another place or bonding", "hydrogen_is": "a hydroxyl", "hydrogen": [{"nearest_O_Å": 1.002, "next_O_Å": 1.64, "between_those_O_Å": 2.63, "nearest_O's_metals": "In at 2.22 Å (5 O), In at 2.26 Å (5 O), In at 2.27 Å (6 O)", "Bader_charge_e": 0.61}], "from_the_chosen_site_Å": 2.86, "film's_change": {"furthest_move": "In by 0.97 Å", "move_over_0.5_Å": "1 In and 1 O", "bonds_broken": "1 In–O", "bonds_made": "1 In–O"}, "atoms_within_3.5_Å_xyz": "H 0.00 0.00 0.00; O 0.15 0.99 0.00; O -0.46 -1.56 0.19; In 0.11 -1.85 -1.73; In -1.98 1.58 0.51; In 0.73 1.46 2.14; O 1.35 -0.02 -2.40; In 0.81 1.98 -1.88; O 1.60 -0.42 2.32; O -2.52 0.57 -1.28; Zn -2.02 -1.67 1.27; In 1.19 -2.33 1.37; O -2.11 0.17 2.06; O 2.01 -2.20 -0.76; In 3.05 -0.45 -1.26; O -0.66 2.95 1.47; O 3.22 1.31 -0.18", "H's_wavenumbers_cm⁻¹": [2972, 1155, 1013], "formation_energy_eV": {"r²SCAN": -1.27, "HSE06": -1.24, "DD-PBE0": -0.96, "HISS": -0.99, "HSE06, relaxed": -1.2}, "of_which_the_images'_correction_in_r²SCAN_eV": 0.09}, {"charge": "0", "searched_without": "any start from the hydroxyl beside trapped electrons, which with one electron may be a form too, and the lowest", "starting_structures": "2, of which 1 trapped their charge elsewhere in the film and 1 gave electrons to the conduction band", "no_form": "r²SCAN found none here, and the hybrids weren't tried."}, {"charge": "−1", "searched_as": "H⁻ on metal", "starting_structures": "45, of which 4 went to another place or bonding and 16 gave electrons to the conduction band", "hydrogen_is": "H on metal", "hydrogen": [{"nearest_O_Å": 2.696, "its_metals": "In at 1.83 Å (5 O), In at 2.27 Å (5 O), In at 2.40 Å (5 O)", "Bader_charge_e": -0.45}], "from_the_chosen_site_Å": 2.69, "film's_change": {"furthest_move": "O by 2.37 Å", "move_over_0.5_Å": "3 O, 1 Zn and 3 In", "bonds_broken": "8 In–O and 2 Zn–O", "bonds_made": "6 In–O and 1 Zn–O"}, "atoms_within_3.5_Å_xyz": "H 0.00 0.00 0.00; In 0.62 0.46 1.65; In 1.41 1.18 -1.33; In -1.59 -0.95 -1.53; O 0.01 0.41 -2.67; O 2.19 1.68 0.54; O -1.56 1.93 1.43; O 1.12 -2.69 0.68; O -0.12 -2.35 -1.94; O 2.41 -0.63 -1.79; O -3.05 -0.08 -0.39; O 0.32 3.05 -0.69; O 0.04 -0.75 3.16; O 2.59 -0.58 2.24", "H's_wavenumbers_cm⁻¹": [1420, 718, 624], "formation_energy_eV": {"r²SCAN": 1.5, "HSE06": 1.3, "DD-PBE0": 1.02, "HISS": 0.8, "HSE06, relaxed": 1.25}, "of_which_the_images'_correction_in_r²SCAN_eV": 0.03, "a_lower_form_one_hop_away": {"hop": "from H on metal to a hydroxyl", "barrier_in_r²SCAN_eV": 0.91, "formation_energy_eV": {"r²SCAN": 1.42, "HSE06": 1.22, "DD-PBE0": 0.95, "HISS": 1.0, "HSE06, relaxed": 1.14}}}, {"charge": "−1", "searched_as": "a hydroxyl beside two trapped electrons", "starting_structures": "91, of which 63 gave electrons to the conduction band, 8 trapped their charge elsewhere in the film and 3 went to another place or bonding", "hydrogen_is": "a hydroxyl", "hydrogen": [{"nearest_O_Å": 0.995, "next_O_Å": 1.75, "between_those_O_Å": 2.73, "nearest_O's_metals": "In at 2.17 Å (5 O), In at 2.25 Å (6 O), In at 2.28 Å (6 O)", "Bader_charge_e": 0.61}], "trapped_electrons": {"of_the_highest_filled_level": "In with 3 O has 30% (and gains 0.91 e), In with 5 O has 6% (and gains 0.14 e)", "closest_of_those_metals": "In–In at 2.93 Å, against 3.19 in the perfect film"}, "from_the_chosen_site_Å": 2.86, "film's_change": {"furthest_move": "O by 2.35 Å", "move_over_0.5_Å": "3 O, 1 Zn and 4 In", "bonds_broken": "10 In–O and 2 Zn–O", "bonds_made": "7 In–O and 1 Zn–O"}, "atoms_within_3.5_Å_xyz": "H 0.00 0.00 0.00; O 0.15 0.98 0.03; O -0.49 -1.67 0.22; In -0.09 -1.89 -1.80; In -1.99 1.66 0.44; In 0.81 1.61 1.99; O -2.41 0.68 -1.39; O 1.60 0.44 -2.34; O -2.16 0.21 1.90; Zn -2.19 -1.58 1.06; In 0.66 2.20 -1.80; O 1.39 -0.41 2.54; In 1.15 -2.34 1.38; O 1.94 -2.12 -0.78; In 3.04 -0.37 -1.19; O -0.66 3.06 1.37; O 3.16 1.32 0.07", "H's_wavenumbers_cm⁻¹": [3123, 1067, 954], "trapped_electrons'_Kohn–Sham_level_eV": {"r²SCAN": -0.29, "HSE06": -0.78, "DD-PBE0": -1.39, "HISS": -1.28, "HSE06, relaxed": -0.89}, "formation_energy_eV": {"r²SCAN": 0.95, "HSE06": 0.64, "DD-PBE0": 0.37, "HISS": 0.25, "HSE06, relaxed": 0.57}, "of_which_the_images'_correction_in_r²SCAN_eV": 0.05, "relaxed_at_+1,_in_r²SCAN_at_the_lower_cutoff": {"over_the_form_given_at_+1_eV": 2.26, "film's_furthest_atom_from_its_first_place_Å": 2.31}}], "level_(+1/−1)_from_the_conduction_edge_eV": {"r²SCAN": 1.11, "HSE06": 0.94, "DD-PBE0": 0.66, "HISS": 0.62, "HSE06, relaxed": 0.88}, "that_level_with_each_form_at_−1_eV": {"searched as H⁻ on metal": {"r²SCAN": 1.39, "HSE06": 1.27, "DD-PBE0": 0.99, "HISS": 0.9, "HSE06, relaxed": 1.22}, "searched as a hydroxyl beside two trapped electrons": {"r²SCAN": 1.11, "HSE06": 0.94, "DD-PBE0": 0.66, "HISS": 0.62, "HSE06, relaxed": 0.88}}, "that_level_with_the_lower_forms_one_hop_away_eV": {"r²SCAN": 1.11, "HSE06": 0.94, "DD-PBE0": 0.66, "HISS": 0.62, "HSE06, relaxed": 0.88}, "stable_charge_at_the_conduction_edge,_before_any_hop": {"r²SCAN": "+1", "HSE06": "+1", "DD-PBE0": "+1", "HISS": "+1", "HSE06, relaxed": "+1"}, "those_methods_agree_on_it": true, "notes": ["In the first form at −1, the film doesn't go back once the defect is undone, but in r²SCAN stays 1.48 eV over where it began.", "In the second form at −1, in r²SCAN, the highest filled level lies over the conduction edge or within 0.3 eV of it, so in a larger cell the band may take its electrons.", "In the second form at −1, the film doesn't go back once the defect is undone, but in r²SCAN stays 1.48 eV over where it began."], "note_on_the_runs": "A run of rough relaxations has up to four, with the time of all and the steps of the longest.", "run_times": ["rough r²SCAN relaxations of a search, in our DFT code, 31 runs (174 to 175 atoms): 53 to 699 s each on 8 vCPUs (AMD EPYC).", "relaxations with a learned potential, and not DFT, 2 runs (175 atoms): 8 to 9 s each on one shared H100.", "r²SCAN relaxation and single point, in our DFT code, 5 runs (174 to 175 atoms): 159 to 508 s each on 8 vCPUs (AMD EPYC, Intel Xeon).", "single points in HSE06, DD-PBE0, HISS, with the search for lower states, in our DFT code, 3 runs (174 to 175 atoms): 38 to 54 s each on one H200.", "HSE06 relaxation and single point, in our DFT code, 3 runs (174 to 175 atoms): 20 to 27 s each on one H200.", "r²SCAN force constants by finite differences, in our DFT code, 3 runs (175 atoms): 220 to 401 s each on 8 vCPUs (AMD EPYC).", "the molecule H₂ in each method, in our DFT code (2 atoms): 63 s on one H200.", "rough r²SCAN relaxations of a search, in our DFT code, 26 runs (174 to 175 atoms): 103 to 2,918 s each on 4 vCPUs (AMD EPYC, Intel Xeon).", "single points in HSE06, DD-PBE0, HISS, with the search for lower states, in our DFT code (175 atoms): 43 s on one H100.", "HSE06 relaxation and single point, in our DFT code (175 atoms): 28 s on one H100.", "rough r²SCAN relaxations of a search, in our DFT code (174 atoms): 12 s on one H200.", "r²SCAN relaxation and single point, in our DFT code (174 atoms): 16 s on one H200.", "single points in r²SCAN, HSE06, DD-PBE0, HISS, with the search for lower states, in our DFT code (174 atoms): 130 s on one H200.", "single points in HSE06, with the search for lower states, in our DFT code (174 atoms): 44 s on one H200."]}